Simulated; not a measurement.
{"formula": "CaSc2S4", "space_group": "Pnma", "property": "point defect", "of": {"defect": "Mg on Sc's site", "site": ["Sc", "4c", 0.0574, 0.25, 0.3879]}, "method": {"name": "r²SCAN supercell at one k-point, searched from several starting structures in PBEsol, corrected for its size, and set against HSE06's band edges", "program": "VASP 6.6.1, with our DFT code for the band edges and the permittivity, and pydefect 0.10.1 for the correction", "known_error": "Twenty-four acceptors' levels were 0.26 eV from measured ones on average, and mostly too deep; formation energies were 0.5 eV off for Schottky and Frenkel pairs, nearly all in halides, and a like calculation of neutral oxygen vacancies was 0.8 eV off."}, "notes": ["The remaining notes are on the crystal's structure and ground state.", "The gap in r²SCAN is typically 20 to 30% too narrow, by our tests."], "caution": "Some of these results are doubtful; see the notes after them.", "structure": {"cell": {"a": 11.541, "b": 3.735, "c": 13.491}, "sites": [["Ca", "4c", 0.2399, 0.25, 0.1668], ["Sc", "4c", 0.0574, 0.25, 0.3879], ["Sc", "4c", 0.0857, 0.25, 0.9033], ["S", "4c", 0.0916, 0.25, 0.5748], ["S", "4c", 0.298, 0.25, 0.831], ["S", "4c", 0.3747, 0.25, 0.533], ["S", "4c", 0.4668, 0.25, 0.285]], "relaxed_in": "r²SCAN", "starting_structure": "a measured one from the Crystallography Open Database"}, "values": {"host_band_gap_eV": 2.27, "stable_charges": [1, -1], "further_charges_may_be_stable": true, "transition_levels": [{"charges": "+1/-1", "above_valence_band_eV": 0.13, "below_conduction_band_eV": 2.14}], "formation_energy_with_fermi_level_at_valence_band_top_eV": {"+1": 1.08, "-1": 1.34}, "formation_energy_with_fermi_level_in_mid_gap_eV": 0.21, "growth_for_these_energies": {"favours_the_defect": "most", "chemical_potentials_from_elements_at_0_K_eV": {"Mg": -3.42, "Sc": -5.51}, "in_equilibrium_with": ["elemental S", "solid CaS from the Materials Project", "solid MgSc₂S₄ from the Materials Project"]}}, "ground_state": {"method": "r²SCAN", "program": "our DFT code", "energy_above_hull_meV_per_atom": 0, "magnetic_order": "none"}, "notes_on_the_results": {"notes": ["Charges from +1 to −1 were calculated, in a supercell of 84 atoms whose images lie 11.2 Å apart. There, at one mean-value k-point, away from Γ, VASP relaxed ten defect structures with PBEsol, and then, with r²SCAN, the best at each charge that the defect held. A relaxation stops, often at its first step in the second functional, once it is predicted to gain under 4 meV more in the first or 8 meV in the second, and that gain is counted. One that runs out of steps may have up to 50 meV left. The size correction (after Kumagai and Oba) uses a static permittivity of 17.9 to 20.0 by axis. Of two sites it is on the one that is lowest at a charge of −1, by 0.11 eV in PBEsol. Its other charges were started only there, and on another site its levels may differ.", "Aligned by the mean electrostatic potential, HSE06's valence-band top lies 0.33 eV below r²SCAN's, and its conduction-band bottom 0.28 eV above r²SCAN's, whose gap is 1.66 eV with the supercell's settings. Unless it is said below, a deep level stays put while those edges move, so its depth changes by that edge's shift.", "The level (+1/−1) takes more than one electron at once, but there the charge 0 lies 0.04 eV higher with its hole self-trapped (and its self-interaction taken out), so near that a negative U isn't shown.", "At a charge of −1, it has 6 S at 2.55 to 2.65 Å, where Sc had 6 S at 2.55 to 2.62 Å. At a charge of +1, it has 6 S at 2.39 to 2.67 Å, where Sc had 6 S at 2.55 to 2.62 Å, and lies 0.5 Å off the site, and two S have formed a bond of 2.14 Å.", "These further numbers aren't settled. The distortion that traps the hole costs 0.48 eV, so that its light would peak at 1.70 eV.", "With the Fermi level at the valence-band top, the formation energy is 1.25 eV at a charge of 0. By these runs that charge is never stable.", "With the Fermi level less than 0.93 eV below the conduction-band bottom its energy is below zero, so it would form until it had pushed the Fermi level back.", "The level (+1/−1) lies inside r²SCAN's own valence band, and would leave the gap if it moved with that edge to HSE06's. This Mg has no valence electron left to give once the defect's charge is −1, so at +1 the further holes are on the host's atoms. Only the nearest neighbours are listed, so longer bonds may be left out."]}, "run_times": {"this_property": ["Our DFT code, r²SCAN single point (28 atoms, 20 k-points): 19 s on 4 vCPUs (Intel Xeon 6975P-C).", "Our DFT code, HSE06 single point with band energies (28 atoms, 24 k-points, bands at 2 k-points): 3.5 min on 32 vCPUs (AMD EPYC).", "Our DFT code, r²SCAN single point with band energies (28 atoms, 48 k-points, bands at 4 k-points): 11 s on 16 vCPUs (AMD EPYC).", "Our DFT code, r²SCAN DFPT Γ-point phonons, permittivity and Born charges with their ground state (28 atoms, 24 k-points, further k-points of its own for the field's response): 3.0 min on 16 vCPUs (AMD EPYC).", "pydefect, finite-size charge corrections, 17 runs: 2 to 3 s each on 4 vCPUs (Intel Xeon), summing to 37 s.", "Its runs, timed or not, include those on the perfect crystal, and any on an element, but not those behind its hull of competing phases."]}}